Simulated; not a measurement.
{"formula": "Au8Sn", "space_group": "Immm", "property": "orbital make-up of the electronic states", "method": {"name": "r²SCAN, with Löwdin's projections of the states", "program": "our DFT code", "known_error": "In our tests on 61 crystals, our DFT code and VASP agreed within 0.05 eV on a centre and 1 point on a share nine times in ten, but another choice of orbitals often changes a share by 10 to 60% of itself, and typically moves a centre by 0.1 eV, or by 0.3 for an early metal's d and 0.7 for a metal's p."}, "notes": ["Our DFT code projects the states on free atoms' orbitals, made orthogonal by Löwdin's method, and our own script averages over energy, so counts and shares are approximate.", "A shell's centre is the mean energy of the middle 80% of its filled states, over all its element's atoms, and its marks are the means around their 10% and 90% points. Its count includes its share of the bonds, so a formally empty shell has one too.", "Energies are from the Fermi level, and states are counted down to −12 eV, or −17 for Sn 5s and Sn 5p. A shell may have gaps between its marks, so its centre is a mean and needn't be a level. Weight in a distant band can pull a mark far out, and the centre too.", "Densities of states are of both spins, and are converged to about 5%, except beside narrow peaks and in dips. Those at the Fermi level are averaged over about 0.1 eV, so beside a steep edge they take in its tail.", "These states are calculated without spin–orbit coupling, which would split Au 5d and Sn 5p."], "caution": "Some of these results are doubtful; see the notes after them.", "values": {"filled_shells": {"Au 5d": {"electrons_per_atom": 9.8, "centre_eV": -4.46, "lower_mark_eV": -6.4, "upper_mark_eV": -2.6}, "Sn 5s": {"electrons_per_atom": 1.7, "centre_eV": -7.52, "lower_mark_eV": -10.3, "upper_mark_eV": -1.3}, "Sn 5p": {"electrons_per_atom": 2.9, "centre_eV": -4.38, "lower_mark_eV": -7.6, "upper_mark_eV": -0.5}}, "states_at_the_fermi_level_per_eV_per_atom": 0.32, "mean_states_per_eV_per_atom_in_ranges_from_the_fermi_level": {"−1.5 to 0 eV": 0.31, "−0.3 to 0 eV": 0.3, "0 to 0.3 eV": 0.31, "0 to 1.5 eV": 0.29}, "shares_at_the_fermi_level_percent": {"Au 5d": 27, "Sn 5p": 19, "Sn 5s": 5, "the rest": 49}, "states_at_the_fermi_level_per_eV_per_atom_of_its_element": {"Au 5d": 0.098, "Sn 5s": 0.14, "Sn 5p": 0.54}}, "structure": {"cell": {"a": 4.193, "b": 8.789, "c": 8.847}, "sites": [["Au", "4g", 0, 0.3347, 0], ["Au", "4i", 0, 0, 0.335], ["Au", "8l", 0, 0.3318, 0.3319], ["Sn", "2a", 0, 0, 0]], "relaxed_in": "r²SCAN", "starting_structure": "a calculated one from the Alexandria database"}, "ground_state": {"method": "r²SCAN", "program": "our DFT code", "energy_above_hull_meV_per_atom": 41, "magnetic_order": "none"}, "notes_on_the_results": {"notes": ["Within 1.5 eV of the Fermi level the density of states, per eV and atom and averaged over about 0.1 eV, is highest (0.37) at −0.75 eV. Within 1.5 eV of the Fermi level it is lowest (0.20) at −1.10 eV.", "The rest of the states lies in shells that aren't named, such as most elements' outer s, or in no orbital, as between the atoms. At the Fermi level it is so large that the named shells are a poor description. Most metals' empty p shells aren't projected on, so their neighbours' counts and shares take in part of that weight.", "The remaining notes are on the crystal's structure and ground state.", "The crystal's structure is within 0.1 Å of space group I4/mmm."]}, "run_times": {"this_property": ["Our DFT code, r²SCAN single point with density of states (9 atoms, 9×9×9 k-mesh, 17×17×17 k-mesh for the density of states): 41 s on 16 vCPUs (AMD EPYC)."]}}